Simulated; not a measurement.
{"formula": "NbNiRhZn", "space_group": "F-43m", "property": "Bader charges", "method": {"name": "r²SCAN, with Bader's analysis of the density", "program": "our DFT code", "known_error": "In our tests on over 100 crystals, our DFT code's and VASP's mean charges of an element differed by 0.01 e in the median, and by about 0.3 e at most, in perchlorates, where our DFT code's match a calculation with all the electrons."}, "notes": ["A Bader charge is not an oxidation state: in a salt it's usually smaller, and in an alloy it also counts how the atoms share the space.", "Our own script averages the atoms' charges, and gives any maximum of the density on a bond between two like atoms of a non-metal or metalloid to those atoms.", "The remaining notes are on the crystal's structure and ground state.", "r²SCAN can choose the wrong magnetic order, or give one to a crystal that really has none."], "caution": "The crystal's structure or ground state is in some doubt; see the notes after the results.", "values": {"mean_charges_e": {"Nb": 1.3, "Ni": -0.38, "Rh": -1.09, "Zn": 0.17}, "mean_basin_volumes_Å3": {"Nb": 13.1, "Ni": 13.1, "Rh": 17.9, "Zn": 11.9}}, "structure": {"cell": {"a": 6.071}, "sites": [["Nb", "4a", 0, 0, 0], ["Ni", "4c", 0.25, 0.25, 0.25], ["Rh", "4d", 0.75, 0.75, 0.75], ["Zn", "4b", 0.5, 0.5, 0.5]], "relaxed_in": "r²SCAN", "starting_structure": "a calculated one from the Open Quantum Materials Database"}, "ground_state": {"method": "r²SCAN", "program": "our DFT code", "energy_above_hull_meV_per_atom": 80, "magnetic_order": "antiferromagnetic"}, "notes_on_the_results": {"notes": ["The remaining notes are on the crystal's structure and ground state.", "Calculated moments can open a gap as narrow as this crystal's in one that is really a metal, as r²SCAN's do in TaSe₂, though a real gap may also be wider."]}, "run_times": {"this_property": ["Our DFT code, r²SCAN single point with Bader charges (8 atoms, 2,048 k-points, spin-polarised): 38 s on 16 vCPUs (Intel Xeon)."]}}